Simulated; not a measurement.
{"formula": "CsSbSe2", "space_group": "P2_1/c", "property": "relaxed structure and ground state", "method": {"name": "PBEsol", "program": "VASP 6.6.1", "in_general": "The crystal is relaxed with density functional theory in VASP, a plane-wave PAW code, using PBEsol, a GGA functional, with spin. DFT starts from a learned potential's guess (PET-MAD or PET-OMat) where that lies near the starting structure, and from the starting structure too where the guess goes far. A few collinear magnetic orders are tried wherever a moment survives, and the relaxation keeps the starting symmetry unless such an order lowers it. All this is at 0 K, for perfectly ordered crystals, without zero-point energy, spin–orbit coupling, a Hubbard U or long-range dispersion forces. VASP gives the energies, forces and stresses, and our own optimiser moves the atoms and the cell, with the stress corrected for the finite cutoff."}, "structure": {"cell": {"a": 7.586, "b": 10.084, "c": 7.422, "beta": 102.24}, "sites": [["Cs", "4e", 0.1571, 0.5595, 0.2841], ["Sb", "4e", 0.4153, 0.1687, 0.3668], ["Se", "4e", 0.1765, 0.2496, 0.0433], ["Se", "4e", 0.3293, 0.5751, 0.7948]], "relaxed_in": "PBEsol", "starting_structure": "a measured one from the Crystallography Open Database", "before_relaxation": {"space_group": "P2_1/c", "cell": {"a": 15.47, "b": 10.161, "c": 7.422, "beta": 102.07}, "sites": [["Cs", "4e", 0.1638, 0.061, 0.2057], ["Cs", "4e", 0.3268, 0.5705, 0.2808], ["Sb", "4e", 0.0443, 0.6689, 0.1373], ["Sb", "4e", 0.4498, 0.1643, 0.3532], ["Se", "4e", 0.0854, 0.0627, 0.7108], ["Se", "4e", 0.1523, 0.7426, 0.9416], ["Se", "4e", 0.3315, 0.2482, 0.0303], ["Se", "4e", 0.4061, 0.5771, 0.8084]]}}, "values": {"volume_Å3_per_atom": 34.68, "density_g_per_cm3": 4.94, "formation_energy_eV_per_atom": -0.697, "band_gap_eV": 1.12, "least_direct_gap_eV": 1.41, "magnetic_order": "none"}, "measured": ["Measured at an unlisted temperature: a = 15.470 Å, b = 10.161 Å, c = 7.422 Å and β = 77.93° (Doklady Akademii Nauk SSSR 252, 872, 1980; COD 1540205). The relaxed volume is 2.7% smaller. The relaxed crystal is more symmetric than the measured one: its cell's shape differs by strains of up to 1.1%, and its atoms are displaced by up to 0.18 Å. The measured crystal has twice as many atoms in its primitive cell."], "notes_on_the_results": {"notes": ["Relaxed CsSbSe₂: space group P2_1/c, 16 atoms in the primitive cell, 34.68 Å³ per atom, 4.94 g/cm³", "The crystal began in space group P2_1/c with 32 atoms in the primitive cell, and ended within 0.03 Å of this higher symmetry.", "Neighbours: Cs has 9 Se at 3.62 to 4.28 Å and 1 Sb at 3.81 Å. Sb has 4 Se at 2.57 to 2.98 Å [SbSe₄, with angles of 87 to 178°]. Se1 has 2 Sb at 2.59 and 2.81 Å (98° apart) and 4 Cs (2 at 3.62, 1 at 3.65 and 1 at 3.66 Å). Se2 has 2 Sb at 2.57 and 2.98 Å (92° apart) and 5 Cs at 3.74 to 4.28 Å.", "DFT ends in this structure both from the starting structure and from a learned potential's guess.", "Formation energy: −0.697 eV per atom, from bcc Cs (space group Im-3m), rhombohedral Sb (space group R-3m) and trigonal Se (space group P3_121).", "Magnetism: no moments survive from a start with parallel spins.", "Band gap (PBEsol): 1.12 eV, indirect, from a point near k = (0, 0, 0.38) to the zone-boundary point k = (0.5, 0, 0). The least direct gap is 1.41 eV, at the zone-boundary point k = (0.5, 0, 0). Here k is in the reciprocal axes of the conventional cell."]}, "run_times": {"this_calculation": ["The learned potential PET-MAD, first guess at the structure, which DFT may not use (32 atoms): 12 s on 4 vCPUs (AMD EPYC).", "VASP, PBEsol single point, 4 runs: from 46 s (16 atoms, 8 k-points, spin-polarised, light settings) to 3.5 min (32 atoms, 4 k-points, spin-polarised, light settings) on 32 vCPUs, summing to 8.9 min.", "The learned potential PET-OMat, finite-difference Hessian to precondition DFT's relaxation, 5 runs: from 10 s (16 atoms) to 15 s (32 atoms) on 4 vCPUs (AMD EPYC), summing to 60 s.", "VASP, PBEsol relaxation, 5 runs: from 1.8 min (16 atoms, 8 k-points, 3 steps) to 18 min (32 atoms, 24 k-points, 3 steps) on 32 vCPUs, summing to 58 min.", "VASP, PBEsol single point with band energies (16 atoms, 20 k-points, bands at 99 k-points): 4.6 min on 32 vCPUs (Intel Xeon).", "Together these used 38 vCPU-hours."]}}